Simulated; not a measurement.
{"formula": "Rb2NaVF6", "space_group": "R-3m", "property": "lattice thermal conductivity", "of": {"temperature_K": 300}, "method": {"name": "the phonons' Boltzmann equation with three-phonon, four-phonon and isotope scattering but none by spins, and wave-like tunnelling between branches, on forces from r²SCAN+U", "program": "The DFT code, phono3py 4.13 and FourPhonon 1.3, with our own scripts for the force constants", "known_error": "Our test against measurement left out runs that failed such a check."}, "notes": ["The forces are those of the ferromagnetic state that was calculated, at 0 K. Heat that the spins carry is left out, and so is their scattering of phonons. That scattering would lower the lattice's part, above all where the spins are disordered. In our test at 300 K, MnF₂, MnO and MnTe, and NiO and Fe₂O₃ with a U, came out at 0.7 to 1.4 times their measured conductivities, but Cr₂O₃ at 3.4 times.", "Wavevectors q are in the reciprocal axes of the conventional cell.", "The remaining notes are on the crystal's structure and ground state.", "In our tests on five chlorides and bromides, the gap in r²SCAN with a U was up to 1.5 eV too narrow. We have tested no fluoride, whose gap may be several eV too narrow.", "r²SCAN+U can choose the wrong magnetic order, or give one to a crystal that really has none.", "With a U, an order of the d orbitals can distort a crystal far more than it really does."], "caution": "Some of these results are doubtful; see the notes after them.", "structure": {"cell": {"a": 5.963, "c": 14.672}, "sites": [["Rb", "6c", 0, 0, 0.2492], ["Na", "3a", 0, 0, 0], ["V", "3b", 0, 0, 0.5], ["F", "18h", 0.1539, 0.8461, 0.577]], "relaxed_in": "r²SCAN+U (U = 1 eV on V)", "starting_structure": "a measured one from the Crystallography Open Database"}, "values": {"conductivity_W_per_m_K": null}, "ground_state": {"method": "r²SCAN+U", "program": "dft", "energy_above_hull_meV_per_atom": 0, "magnetic_order": "ferromagnetic", "kind_of_order_is_decided_in_this_method": false}, "notes_on_the_results": {"notes": ["Those differ slightly, which adds to the error of any difference between the runs, and can by itself fail a check.", "The conductivity isn't settled, since the fitted force constants miss the harmonic forces by 6.4%, where the limit is 5%. That is a failure of the fit, which in a magnet or a metal can come of the electrons changing their state as the atoms move.", "The fitted force constants miss the cubic forces by 31.4%, where the limit is 25%. That is a failure of the fit, which in a magnet or a metal can come of the electrons changing their state as the atoms move. The solution itself came to 1.71 W/(m K), as a mean over directions. That and the figures below may be far off, and count as no values. The force constants were fitted to the forces in 96 randomly displaced supercells, with Born charges found by perturbation theory with PBEsol+U, on the crystal as relaxed in that, with a U of 2.4 eV on V.", "By direction, the solution came to 1.76 W/(m K) in the plane of a and b, and 1.62 along c.", "The heat capacity is 2.45 MJ/(m³ K). In displacements as large as classical thermal motion's, the cubic forces are 23% of the harmonic ones. The strongest bonds set that figure, which says little of a loosely held atom. Over all the modes, most of which carry little heat, the phonons' widths are on average 6.1% of their frequencies. Four-phonon collisions make 14% of the scattering of those that carry the heat.", "Half of the heat is carried by phonons below 55 cm⁻¹, and nine tenths below 239, in a spectrum that reaches 561 and whose widest gap runs from 392 to 478. Half is carried by free paths of over 11 nm, in modes that hold 1.2% of the heat capacity. Half is carried by phonons that are faster than 2.3 km/s, and half by those that live longer than 4.9 ps. These medians follow whichever modes still carry the heat, so more scattering can raise them.", "By frequency, in steps of 50 cm⁻¹ from zero, the shares of the heat are 44, 36, 8, 0, 4 and 4%, with 4% above 300. By branch, counted from the lowest at each wavevector, the first 6 carry 21, 25, 30, 2, 1 and 1%, and the other 24 together 20%.", "These are the 8 modes with the largest shares of the heat on this mesh of 1,215 wavevectors, each with its number of equivalent wavevectors, its frequency, speed and lifetime, and their joint share: branch 3 at q = (1/9, 0, 0), ×6, 33 cm⁻¹, 4.4 km/s, 15 ps, 5.8%; branch 3 at q = (1/9, 0, 1/5), ×6, 38 cm⁻¹, 4.3 km/s, 13 ps, 3.7%; branch 3 at q = (0, 1/9, 1/5), ×6, 37 cm⁻¹, 4.1 km/s, 10 ps, 2.6%; branch 3 at q = (1/9, 1/9, 1/5), ×12, 57 cm⁻¹, 3.7 km/s, 6.6 ps, 2.2%; branch 2 at q = (1/9, 0, 0), ×6, 20 cm⁻¹, 2.7 km/s, 15 ps, 2.0%; branch 3 at q = (0, 0, 1/5), ×2, 21 cm⁻¹, 4.5 km/s, 22 ps, 1.7%; branch 3 at q = (1/9, 1/9, 0), ×6, 55 cm⁻¹, 3.9 km/s, 7.0 ps, 1.3%; branch 1 at q = (1/9, 0, 0), ×6, 17 cm⁻¹, 2.4 km/s, 11 ps, 1.2%. The modes nearest Γ also stand for the longer waves that the mesh misses, so their shares, and those of the lowest frequencies, depend on the mesh.", "It would be 16% higher without four-phonon scattering, the same with one isotope of each element, and the same by relaxation times, which treat every collision as resisting the flow. Tunnelling between modes gives 16% of it, or 0.27 W/(m K), which is left out of the shares of the heat above. Our own correction for the longest sound waves, which phono3py's mesh samples poorly, gives 8% of the conductivity. In grains of 100 nm, whose walls scatter every phonon, it is 1.49 W/(m K), or 87% as much. That includes 0.27 W/(m K) of tunnelling, which was calculated again with the walls' scattering added to the modes' widths. Of the heat in those grains, tunnelling aside, half is carried below 59 cm⁻¹ and nine tenths below 247, and the lowest three branches carry 73%. With tunnelling, the conductivity within such a grain is 1.52 W/(m K) along a, 1.52 along b and 1.43 along c. Tunnelling isn't calculated again for the mean values without four-phonon scattering and with one isotope of each element, but is held at 0.27 W/(m K).", "By the fitted force constants, the lowest optical mode at Γ is 89 cm⁻¹, with 77% of its kinetic energy on F and 23% on Rb; and the lowest mode of the waves that double the cell, at q = (0, 0, 3/2), is 67 cm⁻¹, moving the atoms mostly perpendicular to c, with 71% of its kinetic energy on Rb and 19% on F. A mode can be low because its atoms are heavy, so these shares needn't show which atom is held most loosely.", "At 300 K its phonons are strongly damped. Heat then also shifts their frequencies, which is left out, and can change the value by a third or more.", "A separate calculation of its harmonic spectrum, by frozen waves, found no imaginary mode at its own wavevectors.", "The remaining notes are on the crystal's structure and ground state.", "The crystal's structure is within 0.1 Å of space group Fm-3m.", "The crystal's relaxation began in space group Fm-3m with 10 atoms in the primitive cell, and didn't keep that symmetry.", "The magnetic order is undecided, since the lowest states are too close to rank with confidence.", "The gap depends on the order: in r²SCAN+U and on the same k-points, another state, with opposed spins and no net moment, has a gap that is 0.06 eV wider."]}, "run_times": {"this_property": ["Drawing of randomly displaced supercells: 1 s on 4 vCPUs (AMD EPYC).", "r²SCAN+U single point, 95 runs (spin-polarised): from 23 s (30 atoms, 12 k-points) to 3.1 min (40 atoms, 12 k-points) on 16 vCPUs (AMD EPYC), summing to 1.7 h.", "r²SCAN+U single point, 5 runs (spin-polarised): from 4.9 min (30 atoms, 12 k-points) to 20 min (50 atoms, 12 k-points) on 16 vCPUs (AMD EPYC), summing to 60 min.", "PBEsol+U single point, 4 runs (10 atoms, spin-polarised): from 5 s to 7 s (both of those: 4×4×4 k-mesh) on 4 vCPUs (AMD EPYC), summing to 24 s.", "PBEsol+U search for the lowest filling of the orbitals, 2 runs (10 atoms, 16 k-points, spin-polarised, light settings): 3 to 10 s each on 4 vCPUs (AMD EPYC).", "PBEsol+U relaxation (10 atoms, 4×4×4 k-mesh, spin-polarised, 5 steps): 10 s on 4 vCPUs (AMD EPYC).", "PBEsol+U relaxation (10 atoms, 320 k-points, spin-polarised, 2 steps): 9 s on 16 vCPUs (AMD EPYC).", "PBEsol+U single point with band energies, 2 runs (10 atoms, 320 k-points, spin-polarised): 15 s (bands at 20 k-points) and 24 s (bands at 60 k-points) on 4 vCPUs (AMD EPYC).", "PBEsol+U DFPT permittivity and Born charges with their ground state (10 atoms, 98 k-points, further k-points of its own for the field's response, spin-polarised): 28 s on 16 vCPUs (AMD EPYC).", "phono3py and FourPhonon, phonon Boltzmann transport with three-phonon scattering and randomly sampled four-phonon processes, after a fit of force constants to given forces (10 atoms, 1,215 three-phonon q-points): 4.1 min on 16 vCPUs (AMD EPYC).", "Together these used 44 vCPU-hours."]}}